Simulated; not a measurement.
{"formula": "BiSc2SbO8", "space_group": "Cmmm", "property": "band gap under pressure", "method": {"name": "r²SCAN, from cells of slightly less and more volume with the shape and atoms relaxed, at 0 K", "program": "dft", "known_error": "In our tests of r²SCAN on nine mostly stiff crystals without moments, the gap's dE/d ln V was on average 1.0 eV from the measured one and its dE/dP 7 meV per GPa, though a soft crystal's error per GPa can be many times that."}, "notes": ["The slopes leave out spin–orbit coupling, which can change them.", "The remaining notes are on the crystal's structure and ground state.", "The gap in r²SCAN is typically 20 to 30% too narrow, by our tests."], "structure": {"cell": {"a": 6.661, "b": 6.923, "c": 6.429}, "sites": [["Bi", "2a", 0, 0, 0], ["Sc", "4l", 0, 0.5, 0.2566], ["Sb", "2d", 0, 0, 0.5], ["O", "4g", 0.3066, 0, 0], ["O", "4h", 0.2947, 0, 0.5], ["O", "8n", 0, 0.191, 0.263]], "relaxed_in": "r²SCAN", "starting_structure": "a calculated one from the Alexandria database"}, "values": {"gap_slope_with_pressure_meV_per_GPa": 33.8, "gap_slope_with_log_volume_eV": -5.91, "least_direct_gap_slope_with_log_volume_eV": -5.91, "hydrostatic_bulk_modulus_GPa": 175}, "ground_state": {"method": "r²SCAN", "program": "dft", "energy_above_hull_meV_per_atom": 21, "band_gap_eV": 1.1, "band_gap_with_spin_orbit_eV": 1.14, "magnetic_order": "none"}, "notes_on_the_results": {"notes": ["With 2% less and more volume (steps of 0.02 in ln V), and the shape and atoms relaxed, the pressure changes by +3.67 and −3.31 GPa, which is a bulk modulus of 175 GPa. Each 1% of volume changes a by 0.32%, b by 0.48% and c by 0.20%.", "The r²SCAN gap changes by +120 meV when squeezed and by −116 meV when stretched, so dE/d ln V is −5.91 eV and dE/dP is 33.8 meV per GPa.", "The gap stays direct, so the least direct gap has nearly the same slope."]}, "run_times": {"this_property": ["r²SCAN relaxation in a fixed cell, 6 runs (12 atoms, 256 k-points): from 9 s (1 step) to 18 s (5 steps) on 16 vCPUs (AMD EPYC), summing to 77 s.", "r²SCAN single point with band energies, 3 runs (12 atoms, bands at 54 k-points): from 12 s (72 k-points) to 14 s (150 k-points) on 4 vCPUs (AMD EPYC), summing to 38 s.", "Together these used 23 vCPU-minutes."]}}